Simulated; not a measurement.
{"formula": "Y6Ni2Ga", "space_group": "Immm", "property": "optical response and colour of a metal", "method": {"name": "r²SCAN", "program": "dft", "known_error": "In our tests on 21 metals, its reflectance near 633 nm missed the measured one by 4 percentage points in the median, but by 19 to 28 in copper, TiN and AuAl₂, and in an earlier test by 38 in VN."}, "notes": ["The spectrum is that of independent particles, without local fields or spin–orbit coupling. The free electrons' damping isn't calculated, but taken as 0.1 eV. The transitions between bands are smeared by 0.1 eV, and their lifetimes, which would smooth peaks and dips, are left out.", "A reflectance is a flat surface's at normal incidence, and the colour is that of its mirror reflection in daylight. They and ε are means over polarisations. The film is free-standing and has that mean ε, and the sunlight is AM1.5G. The sphere is far smaller than the wavelength, and a value for a range is a mean over photon energy.", "The lowest plasmon is taken as the first energy at which ε₁ rises through zero with an ε₂ under 2, or under 5 if that zero is sharp. The strongest peak of energy loss can lie far higher. Over 8 eV ε₁ often grazes zero, so the plasmon can be many eV wide, and another zero could have counted. Its energy hasn't been tested against measurement."], "values": {"unscreened_plasma_energy_of_free_electrons_eV": 1.68, "least_unscreened_plasma_energy_over_polarisations_eV": 1.51, "polarisation_of_plasmon_and_onset": "along a", "lowest_plasmon_eV": 12.89, "interband_onset_eV": null, "reflectance_percent": {"450 nm": 50, "550 nm": 53, "633 nm": 57, "650 nm": 58}, "permittivity_at_633_nm": {"ε1": -4.5, "ε2": 19}, "interband_ε2": {"0.5 eV": 53, "0.75 eV": 44, "1 eV": 37, "1.25 eV": 30, "1.5 eV": 26, "2 eV": 18, "3 eV": 12, "5 eV": 5.2}, "plasmonic_quality_−ε1/ε2_at_633_nm": 0.24, "colour_CIELAB": {"L*": 78, "a*": 2, "b*": 4, "C*": 4}, "sunlight_absorbed_by_an_opaque_piece_percent": 43, "daylight_through_a_10_nm_film_percent": 28, "width_of_hyperbolic_range_eV": 0.0, "absorption_of_a_small_sphere_in_water_um2_per_um3": {"400 to 700 nm": 19, "700 to 1350 nm": 5.2}, "mean_interband_ε2_from_800_to_2500_nm": 37}, "structure": {"cell": {"a": 9.356, "b": 9.656, "c": 9.891}, "sites": [["Y", "8l", 0, 0.3046, 0.2353], ["Y", "8m", 0.1922, 0, 0.1728], ["Y", "8n", 0.2824, 0.3207, 0], ["Ni", "4g", 0, 0.151, 0], ["Ni", "4i", 0, 0, 0.3818], ["Ga", "2b", 0, 0.5, 0.5], ["Ga", "2d", 0.5, 0, 0.5]], "relaxed_in": "r²SCAN", "starting_structure": "a calculated one from the Open Quantum Materials Database"}, "ground_state": {"method": "r²SCAN", "program": "dft", "energy_above_hull_meV_per_atom": 8, "magnetic_order": "none"}, "notes_on_the_results": {"notes": ["The free electrons' plasma energy is 1.68 eV (1.9 along a, 1.5 along b and 1.6 along c). The plasmon is given for light polarised along a, where the crystal conducts best. That polarisation's ε₁ first rises through zero at 0.60 eV, but with an ε₂ of 39 that is too damped to count as a plasmon. The lowest zero that is sharp, or has little loss, is the plasmon at 12.89 eV.", "For light polarised along a, the ε₂ of the transitions between bands is already over 1 at 0.3 eV, the lowest energy that is looked at, so no onset is given. A clear window, in which it stays under 1 just above the plasmon, is looked for only where the plasmon lies under 5 eV.", "At 633 nm, by axis, ε is −0.20 + 18i along a, −3.7 + 16i along b and −9.6 + 22i along c. Depending on the polarisation, it reflects 52% along a, 55% along b and 65% along c, a contrast of 13 points.", "The absorption of a small sphere of it in water has no strong, clear peak between 0.5 and 5 eV, but rises to 95 μm² per μm³ by 5 eV. The sphere's plasmon needs ε₁ near −3.5 and a small ε₂.", "From 0.86 eV to 1.46 eV, ε₁ is negative for one polarisation and positive for another, and that is the widest of several such stretches. But to count as hyperbolic it has to be larger in size than ε₂ in both, and no such range is 0.05 eV wide. Within that stretch it comes nearest at 1.19 eV, where ε is 5.1 + 25i along a, −5.5 + 27i along b and 4.6 + 40i along c."]}, "run_times": {"this_property": ["r²SCAN single point with independent-particle optics (18 atoms, 192 k-points, 320 bands, k·p interpolation between the k-points): 1.9 min on 16 vCPUs (AMD EPYC)."]}}